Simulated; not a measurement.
{"formula": "Au3Sn3Sb", "space_group": "P2_1/m", "property": "Mössbauer parameters", "of": {"nucleus": "121Sb"}, "method": {"name": "r²SCAN", "program": "dft", "known_error": "In our tests its isomer shifts missed 16 measured ones by 0.5 mm/s on average, and its quadrupole couplings missed 83 measured ones of various elements, three of them Sb's, by 10% in the median."}, "notes": ["The parameters are for atoms at rest. Velocities are for the γ ray of 37.13 keV. The coupling is eQVzz, for the ground level's tabulated quadrupole moment Q of −543 mb (Stone, IAEA, INDC(NDS)-0833, 2021).", "The isomer shift is against InSb, from the density at the nucleus by a straight line that is fitted to the measured shifts of 16 sites. In our tests that line put InSb itself at +0.47 mm/s, and not at zero. How well it ranks similar crystals hasn't been tested.", "Spin–orbit coupling is left out, which can move the gradients at and beside Au, Sn and Sb. In our tests it moved some heavy elements' by next to nothing, and Bi's in Bi₂Se₃ by over half."], "structure": {"cell": {"a": 7.707, "b": 5.309, "c": 8.86, "beta": 101.65}, "sites": [["Au", "2e", 0.0584, 0.25, 0.1878], ["Au", "2e", 0.5995, 0.25, 0.6007], ["Au", "2e", 0.684, 0.25, 0.1362], ["Sn", "2e", 0.4115, 0.25, 0.3032], ["Sn", "2e", 0.4228, 0.25, 0.8617], ["Sn", "2e", 0.8601, 0.25, 0.8817], ["Sb", "2e", 0.9045, 0.25, 0.4502]], "relaxed_in": "r²SCAN", "starting_structure": "a calculated one from the Alexandria database"}, "values": {"sites": {"Sb": {"isomer_shift_mm_per_s": -2.42, "quadrupole_coupling_mm_per_s": -5.79, "Vzz_1e21_V_per_m2": 13.2, "asymmetry": 0.59, "Vzz_axis": "along b"}}}, "ground_state": {"method": "r²SCAN", "program": "dft", "energy_above_hull_meV_per_atom": 100, "magnetic_order": "none"}, "notes_on_the_results": {"notes": ["By Löwdin's projections, Sb's valence shell holds 1.83 s and 3.34 p electrons, of which the p orbital along the axis of Vzz holds 0.96 electrons, and the two across it 1.19 each on average. These counts move charge from anions to cations, so they compare only between sites with like neighbours, and to about 0.03 electron. In our tests such counts followed large changes of a gradient, but not always those of about 10%. In a few test crystals an s electron was worth about −19 mm/s of shift, and a p electron +1."]}, "run_times": {"this_property": ["r²SCAN single point with electric field gradients, 2 runs (14 atoms): 17 s (252 k-points) and 59 s (504 k-points) on 16 vCPUs (Intel Xeon).", "r²SCAN single point (14 atoms, 252 k-points): 41 s on 16 vCPUs (Intel Xeon).", "Together these used 31 vCPU-minutes."]}}